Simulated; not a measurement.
{"formula": "Au3Ga", "space_group": "Cmcm", "property": "electric field gradients and quadrupole couplings", "method": {"name": "r²SCAN", "program": "dft", "known_error": "These runs use's own PAW data, which differ from the ground state's."}, "notes": ["The gradients are for atoms at rest. Vzz is the tensor's principal value of largest size. A coupling is the size of eQVzz/h, for the isotope's tabulated quadrupole moment Q (Stone, IAEA, INDC(NDS)-0833, 2021). A site's number counts its element's sites in the structure's order.", "Spin–orbit coupling is left out, which can move the gradients at and beside Au. In our tests it moved some heavy elements' by next to nothing, and Bi's in Bi₂Se₃ by over half."], "caution": "Some of these results are doubtful; see the notes after them.", "values": {"sites": {"Au1": {"Vzz_1e21_V_per_m2": 10.9, "asymmetry": 0.69, "Vzz_axis": "along b", "isotope": "197Au", "quadrupole_coupling_size_MHz": 144, "highest_NQR_line_MHz": 77.5}, "Au2": {"Vzz_1e21_V_per_m2": -14.8, "asymmetry": 0.07, "Vzz_axis": "at 46° to its shortest bond (to Ga)", "isotope": "197Au", "quadrupole_coupling_size_MHz": 195, "highest_NQR_line_MHz": 97.8}, "Ga": {"Vzz_1e21_V_per_m2": 3.15, "asymmetry": 0.53, "isotope": "69Ga", "quadrupole_coupling_size_MHz": 13.0, "highest_NQR_line_MHz": 6.81}}}, "structure": {"cell": {"a": 3.287, "b": 11.663, "c": 7.282}, "sites": [["Au", "4c", 0, 0.0572, 0.25], ["Au", "8f", 0, 0.3791, 0.0553], ["Ga", "4c", 0, 0.7466, 0.25]], "relaxed_in": "r²SCAN", "starting_structure": "a calculated one from the Alexandria database"}, "ground_state": {"method": "r²SCAN", "program": "dft", "energy_above_hull_meV_per_atom": 23, "magnetic_order": "none"}, "notes_on_the_results": {"notes": ["By Löwdin's projections in the DFT code, Au1's d orbitals hold 9.73 electrons, and dxy + dx²−y² − (dxz + dyz)/2 − dz² is +0.01, with z along the axis of Vzz; Au2's d orbitals hold 9.68 electrons, and dxy + dx²−y² − (dxz + dyz)/2 − dz² is +0.04, with z along the axis of Vzz. These counts move charge from anions to cations, so they compare only between sites with like neighbours, and to about 0.03 electron. A positive imbalance makes Vzz more positive, but uneven p orbitals, which aren't counted, often outweigh it.", "The gradient at Au1 and Au2 is less sure than the known error says. Those of linear gold(I) were 11 to 38% too small, and those of square-planar gold(III) up to 1.9 mm/s off, most of all where the measured one is near zero.", "At Ga, a coarser mesh of k-points may change the gradient by up to a quarter, or by 0.04 × 10²¹ V/m² where it is small."]}, "run_times": {"this_property": ["r²SCAN single point with electric field gradients (8 atoms, 2,880 k-points): 86 s on 4 vCPUs (Intel Xeon).", "r²SCAN single point with electric field gradients on a coarser k-mesh as a check (8 atoms, 1,470 k-points): 94 s on 4 vCPUs (Intel Xeon).", "r²SCAN single point (8 atoms, 600 k-points): 34 s on 4 vCPUs (AMD EPYC).", "Together these used 14 vCPU-minutes."]}}